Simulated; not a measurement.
{"formula": "Y4AgBiS8", "space_group": "R3m", "property": "Pockels effect", "method": {"name": "r²SCAN perturbation theory for χ⁽²⁾, the Raman tensors and the Born charges, and r²SCAN+rVV10 finite displacements for the vibrations at Γ, in a clamped cell at 0 K and at low optical frequency", "program": "The DFT code, with our own scripts for combining those by Veithen, Gonze and Ghosez's formula", "known_error": "In our tests on ten bulk crystals with gaps over 1.5 eV in r²SCAN, a main entry was typically 16% from the measured one and 0.6 to 1.3 times it, but three or four times off against films of AlN and GaN, and other entries were rougher."}, "notes": ["r is in Voigt's notation, with x along a and z along c. Symmetry gives the entries that aren't listed, and all change sign in the inverted crystal.", "Each largest value is over all polarisations of the light and directions of the field. The field's sense, which isn't given, is the one that makes r positive, and its parts' signs follow that.", "A field E changes the refractive index n by −n³rE/2.", "Where a cation has a lone pair, as Pb, Bi and Sn can, r²SCAN can greatly overstate the polar distortion, as it did in PbTiO₃ and Sn₂P₂S₆.", "The tests that give the known error had no compound of Bi.", "The values leave out spin–orbit coupling.", "The remaining notes are on the crystal's structure and ground state.", "r²SCAN+rVV10 puts Cu's and Ag's filled d levels too high, so such a compound's gap is typically 0.6 to 1.1 eV too narrow, and can close.", "With spin–orbit coupling a gap in r²SCAN+rVV10 is usually too narrow, so it needn't be nearer the real one than the gap without."], "values": {"largest_r_pm_per_V": 3.74, "largest_n3r_pm_per_V": 57.4, "largest_n3r_over_the_permittivity_along_the_field_pm_per_V": 3.89, "of_the_largest_r": {"light_polarised": "along c", "field": "along c", "electrons_part_pm_per_V": -0.34, "ions_part_pm_per_V": 4.09, "clamped_permittivity_along_the_field": 14.8, "vibrations_that_give_most": [{"frequency_cm-1": 149, "part_pm_per_V": 4.05, "kinetic_energy": "66% on S and 23% on Bi"}, {"frequency_cm-1": 299, "part_pm_per_V": -0.67, "kinetic_energy": "79% on S and 20% on Y"}]}, "r_pm_per_V": {"r33": 3.74, "r13": 1.0, "r51": 0.66, "r22": 0.24}, "electrons_parts_pm_per_V": {"r33": -0.34, "r13": 0.42, "r51": 0.4, "r22": -1.06}, "ions_parts_pm_per_V": {"r33": 4.09, "r13": 0.59, "r51": 0.26, "r22": 1.29}, "refractive_indices_for_light_polarised": {"across c": 2.426, "along c": 2.485}}, "structure": {"cell": {"a": 7.982, "c": 19.795}, "sites": [["Ag", "3a", 0, 0, 0], ["Y", "3a", 0, 0, 0.2557], ["Y", "9b", 0.1708, 0.8292, 0.4626], ["Bi", "3a", 0, 0, 0.6383], ["S", "3a", 0, 0, 0.3885], ["S", "3a", 0, 0, 0.871], ["S", "9b", 0.1599, 0.8401, 0.7172], ["S", "9b", 0.1748, 0.8252, 0.2074]], "relaxed_in": "r²SCAN+rVV10", "starting_structure": "a calculated one from the Alexandria database"}, "ground_state": {"method": "r²SCAN+rVV10", "program": "dft", "energy_above_hull_meV_per_atom": 63, "magnetic_order": "none"}, "notes_on_the_results": {"notes": ["The electrons' response keeps r²SCAN's own gap, which is about 2.5 eV on its k-mesh, though a mesh can miss the band edges. The cell is clamped, as above its acoustic resonances, so the part that a piezoelectric strain adds is left out.", "The product n³r is largest for about the same light and field as r.", "The ratio of n³r to the clamped permittivity along the field is largest for about the same light and field as r."]}, "run_times": {"this_property": ["r²SCAN DFPT Raman tensors and χ⁽²⁾ with their ground state (14 atoms, 3×3×3 k-mesh, 5×5×5 k-mesh for the density and further k-points of its own for the field's response): 2.3 min on 16 vCPUs (Intel Xeon).", "r²SCAN+rVV10 finite-difference Γ-point phonons with their ground state (14 atoms, 50 k-points): 2.8 min on 16 vCPUs (Intel Xeon).", "r²SCAN DFPT permittivity and Born charges with their ground state (14 atoms, 50 k-points, further k-points of its own for the field's response): 22 s on 16 vCPUs (AMD EPYC).", "Together these used 88 vCPU-minutes."]}}